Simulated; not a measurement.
{"formula": "Li3Ba2CdBi4", "space_group": "P-4m2", "property": "electric field gradients and quadrupole couplings", "method": {"name": "r²SCAN+rVV10", "program": "dft", "known_error": "In our tests on 74 crystals, 83 quadrupole couplings of various elements lay typically 10% from the measured ones, and within 25% four times in five, though small ones can be far off."}, "notes": ["The gradients are for atoms at rest. Vzz is the tensor's principal value of largest size. A coupling is the size of eQVzz/h, for the isotope's tabulated quadrupole moment Q (Stone, IAEA, INDC(NDS)-0833, 2021, and for Bi arXiv:2503.19488). A site's number counts its element's sites in the structure's order. The gradients are calculated with harder PAW data than usual, which can change the gradients at elements other than Bi by about a tenth.", "Spin–orbit coupling is left out, which can move the gradients at and beside Bi. In our tests it moved some heavy elements' by next to nothing, and Bi's in Bi₂Se₃ by over half."], "caution": "Some of these results are doubtful; see the notes after them.", "values": {"sites": {"Li1": {"Vzz_1e21_V_per_m2": -0.03}, "Li2": {"Vzz_1e21_V_per_m2": -0.04}, "Ba": {"Vzz_1e21_V_per_m2": 2.56, "asymmetry": 0.93, "isotope": "137Ba", "quadrupole_coupling_size_MHz": 14.6, "highest_NQR_line_MHz": 8.29}, "Cd": {"Vzz_1e21_V_per_m2": 0.29, "asymmetry": 0.0}, "Bi1": {"Vzz_1e21_V_per_m2": -77.4, "asymmetry": 0.0, "Vzz_axis": "along c", "isotope": "209Bi", "quadrupole_coupling_size_MHz": 790, "highest_NQR_line_MHz": 132}, "Bi2": {"Vzz_1e21_V_per_m2": -82.3, "asymmetry": 0.0, "Vzz_axis": "along c", "isotope": "209Bi", "quadrupole_coupling_size_MHz": 840, "highest_NQR_line_MHz": 140}, "Bi3": {"Vzz_1e21_V_per_m2": -34.9, "asymmetry": 0.82, "Vzz_axis": "at right angles to c", "isotope": "209Bi", "quadrupole_coupling_size_MHz": 356, "highest_NQR_line_MHz": 55.9}}}, "structure": {"cell": {"a": 4.889, "c": 11.921}, "sites": [["Li", "1a", 0, 0, 0], ["Li", "2g", 0, 0.5, 0.3731], ["Ba", "2g", 0, 0.5, 0.7455], ["Cd", "1b", 0.5, 0.5, 0], ["Bi", "1c", 0.5, 0.5, 0.5], ["Bi", "1d", 0, 0, 0.5], ["Bi", "2g", 0, 0.5, 0.1422]], "relaxed_in": "r²SCAN+rVV10", "starting_structure": "a calculated one from the Alexandria database"}, "ground_state": {"method": "r²SCAN+rVV10", "program": "dft", "energy_above_hull_meV_per_atom": 0, "magnetic_order": "none"}, "notes_on_the_results": {"notes": ["By Löwdin's projections, Bi1's p orbital along the axis of Vzz holds 1.49 electrons, and the two across it 1.12 each on average; Bi2's p orbital along the axis of Vzz holds 1.50 electrons, and the two across it 1.12 each on average; Bi3's p orbital along the axis of Vzz holds 1.50 electrons, and the two across it 1.42 each on average. These counts move charge from anions to cations, so they compare only between sites with like neighbours, and to about 0.03 electron. In our tests such counts followed large changes of a gradient, but not always those of about 10%.", "At Li1, Li2, Ba and Cd, a coarser mesh of k-points may change the gradient by up to a quarter, or by 0.04 × 10²¹ V/m² where it is small.", "At Li1 the asymmetry comes out as 0.00, and 7Li's coupling and highest NQR line as 0.024 and 0.012 MHz. Only Vzz is given as a value, and it shows only that the gradient is near zero, since in a metal so small a one may be mostly the k-mesh's noise.", "At Li2 the asymmetry comes out as 0.26, and 7Li's coupling and highest NQR line as 0.038 and 0.019 MHz. Only Vzz is given as a value, and it shows only that the gradient is near zero, since in a metal so small a one may be mostly the k-mesh's noise.", "Where the asymmetry is near 1, Vzz's sign and axis say little."]}, "run_times": {"this_property": ["r²SCAN+rVV10 single point with electric field gradients, 2 runs (10 atoms, 800 eV cutoff): 41 s (648 k-points) and 85 s (1,440 k-points) on 16 vCPUs (Intel Xeon).", "r²SCAN+rVV10 single point (10 atoms, 294 k-points): 65 s on 4 vCPUs (Intel Xeon).", "Together these used 38 vCPU-minutes."]}}